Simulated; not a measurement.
{"material": "amorphous SiO₂/largely crystalline HfO₂ with an oxide layer of 50% Ce and 50% Yb, at 3.6×10¹⁴ cations/cm²", "family": "thinner and thicker dipole layers between amorphous silica and largely crystalline hafnia", "design": {"dopant": "Ce", "codopant": "Yb", "share": 50, "cations": 4}, "added_cations_1e14_per_cm2": {"Ce": 1.81, "Yb": 1.81}, "method": "Learned potentials made this structure. NEP89 quenched the two films, and PET-MAD relaxed them, and then, with every mass set to 25 u, melted the middle of the stack at 5000 K, held it at 3200 K for 4.5 ps, cooled it to 1400 K in 9 ps and then to 100 K, and relaxed it. r²SCAN in VASP at 420 eV (PAW, Γ point, dipole correction) then relaxed it for up to 12 steps, towards 0.12 eV/Å. Atoms tagged 0 stayed where the potentials put them, and those tagged 2 moved as one body. A threshold shift is the vacuum step of a blank, which is the same stack with a layer of HfO₂, less this stack's. The learned potential is poor for open 4f shells, so it melted Lu in place of Yb, and only the DFT relaxation tells the two apart. There Yb is trivalent, with its 4f electrons held in the core, so their levels are left out of the gap. Our DFT code has no PAW file of Eu, Gd or Yb with 4f in the core, so VASP calculated these cells. The undoped ones are our DFT code's. The blank's layer has as many cations as this one. What HSE06 adds to the blank is taken from a blank with eight. No cell was tested for whether bonds still join the silica to the hafnia.", "check_against_measurements": "At this dose the method failed its check. With La, Al and Y, mean shifts from the blank were 0.165 V off, where predicting no shift gives 0.166, though the three came out in the measured order. From the stack with no layer, which wasn't the check's zero, they were 0.05 V off. The measured values were interpolated or scaled from other doses, and the other elements and quantities are unchecked at this one. No measured shift was compared for Ce. No measured shift was compared for Yb.", "limits": "There is no silicon channel, gate metal or fixed charge, and the layer was put at the interface by hand. The potentials have no explicit long-range electrostatics. PET-MAD's energies favour large dipoles more than r²SCAN's do, so it probably exaggerates differences between layers. The slab's free faces can set its gap. The melt's height is fixed by an assumed volume for each oxide, which the added thickness mostly repeats.", "note": "This is one small glass. Its step scatters from glass to glass by 0.6 to 1.2 V, depending on the layer, so only the mean of many is a prediction. A state's shares are of its weight inside VASP's PAW spheres, and another division would give other shares.", "zero_of_the_shifts": "The blank only adds HfO₂ to HfO₂, which should shift nothing, yet its vacuum step lies 0.21 ± 0.05 V from that of the stack with no layer, for an unknown cause. So the zero of these shifts is unsure by about that much, and those from the blank were mostly more negative than the measured ones.", "threshold_shift_of_all_cells_V": {"mean": -0.228, "standard_error": 0.074, "cells": 122, "mean_from_the_stack_with_no_layer": -0.015}, "r2SCAN": {"vacuum_step_hafnia_less_silica_eV": -1.037, "slab_gap_eV": 1.207, "highest_filled_state_shares": {"O": 0.94, "Si": 0.0, "Hf": 0.03, "Yb": 0.01, "Ce": 0.01}, "lowest_empty_state_shares": {"O": 0.01, "Si": 0.0, "Hf": 0.0, "Yb": 0.0, "Ce": 0.99}, "threshold_shift_V": -1.209, "largest_force_left_eV_per_angstrom": 0.177, "dopants": {"Ce": {"effective_coordination_number": 5.16, "oxygen_bond_angstrom": 2.293, "share_of_its_oxygens_on_Si": 0.25, "share_of_its_oxygens_on_Hf": 0.83}, "Yb": {"effective_coordination_number": 4.79, "oxygen_bond_angstrom": 2.203, "share_of_its_oxygens_on_Si": 0.5, "share_of_its_oxygens_on_Hf": 0.7}}, "Si_O_Si_bridges": 41, "oxygens_on_one_Si": 14, "O_O_bonds": 0}, "structure_from_the_learned_potentials": {"cell_angstrom": [10.5, 10.5, 28.0], "elements": "O O O O Si Si O Si Si Si Si O O Si O O O O Si O O O Si O O O Si Si O Si Si Si Si O O O O Si O O O Si O Si O O O O Si O O O O O O Si Si O Si O O O O O Si O O O O Si O O Hf O O O O O O O O O O O O O O Hf O Hf O Hf O O Hf O O O O O Hf Hf O Hf O O O O O Hf O Hf Hf Hf O Hf O Hf O Hf O O O O O O Hf Hf Hf O Hf O O O Hf Hf Hf O O O O Hf Hf O O Yb Yb O O O O Ce O Ce O", "tags": "11100110101111110100100100100100010101110111101110000011010011101010010111211112112221122211221212112121222222211222121212121112221211212112111211111111111", "positions_angstrom": [[10.234, 4.589, 9.42], [6.293, 3.49, 12.233], [6.667, 2.875, 15.007], [1.158, 9.436, 7.326], [10.282, 9.322, 8.132], [5.365, 6.254, 9.949], [4.86, 9.047, 15.725], [3.871, 9.848, 6.64], [9.657, 1.023, 12.772], [7.702, 5.45, 6.591], [3.844, 0.2, 9.532], [3.981, 6.533, 10.768], [0.188, 10.112, 9.552], [1.48, 7.396, 13.848], [2.713, 10.001, 16.41], [9.238, 1.104, 16.564], [6.388, 6.367, 6.392], [0.434, 1.115, 11.689], [8.786, 3.986, 8.984], [4.925, 8.612, 6.47], [1.165, 2.491, 9.619], [4.45, 1.598, 8.961], [5.206, 7.167, 7.153], [6.213, 10.038, 12.923], [5.641, 7.363, 8.718], [8.546, 9.056, 5.552], [2.923, 5.902, 11.836], [4.771, 2.083, 7.448], [7.656, 3.997, 5.857], [1.263, 4.171, 9.768], [1.164, 9.407, 5.714], [3.706, 4.853, 8.048], [9.131, 0.048, 5.955], [4.948, 4.881, 9.127], [3.899, 6.18, 7.112], [7.998, 3.457, 10.246], [9.299, 10.493, 7.584], [7.42, 2.647, 11.502], [3.039, 10.208, 13.902], [4.471, 1.531, 12.435], [9.624, 7.906, 7.671], [7.334, 6.23, 12.483], [8.713, 5.956, 15.033], [7.635, 9.308, 13.304], [4.844, 10.063, 10.618], [0.422, 7.996, 5.306], [2.505, 0.476, 10.426], [6.596, 6.132, 10.996], [5.549, 0.469, 11.784], [3.931, 3.467, 7.216], [6.352, 2.299, 7.316], [4.395, 0.877, 6.405], [0.125, 0.099, 5.248], [2.744, 9.601, 5.455], [0.663, 5.982, 13.966], [0.971, 0.927, 10.154], [9.46, 7.758, 6.036], [8.831, 5.501, 12.502], [7.792, 2.586, 6.662], [8.871, 6.288, 5.815], [1.882, 4.727, 11.186], [8.86, 10.142, 12.585], [0.056, 1.119, 14.128], [8.246, 1.367, 5.673], [3.912, 10.279, 15.234], [8.867, 2.793, 7.873], [6.76, 0.461, 17.624], [2.251, 5.004, 8.747], [7.91, 5.144, 8.197], [9.673, 5.3, 13.927], [3.472, 9.816, 8.228], [7.588, 7.822, 12.69], [10.354, 2.827, 16.03], [2.92, 5.776, 19.151], [1.378, 9.472, 22.749], [4.696, 1.233, 15.289], [2.605, 7.204, 15.028], [1.629, 4.335, 16.467], [3.665, 5.228, 13.106], [6.62, 5.973, 22.752], [1.421, 7.945, 17.623], [0.337, 10.337, 18.372], [1.692, 7.721, 20.932], [9.436, 9.476, 22.699], [9.432, 5.981, 22.707], [2.913, 3.094, 14.118], [7.757, 5.908, 19.138], [5.473, 0.724, 22.32], [4.223, 4.231, 20.739], [8.065, 5.977, 21.23], [4.807, 4.375, 15.413], [3.369, 8.116, 17.115], [4.223, 0.724, 20.734], [6.948, 4.226, 20.936], [7.038, 4.962, 15.554], [6.947, 0.725, 20.936], [10.44, 5.749, 18.601], [4.179, 5.984, 22.697], [9.245, 8.376, 17.024], [0.55, 8.667, 14.143], [5.477, 4.225, 22.324], [3.011, 5.116, 15.162], [6.947, 7.726, 20.938], [5.186, 10.326, 18.968], [1.696, 0.724, 20.932], [9.475, 0.725, 20.746], [9.434, 2.475, 22.701], [6.622, 9.476, 22.752], [1.693, 4.228, 20.926], [2.811, 9.473, 21.216], [4.18, 9.476, 22.689], [8.946, 0.686, 18.532], [2.167, 0.85, 18.088], [0.23, 0.723, 22.327], [9.474, 4.228, 20.747], [5.472, 7.725, 22.324], [8.601, 3.929, 16.633], [0.231, 4.224, 22.328], [6.578, 6.501, 16.759], [0.228, 7.722, 22.33], [2.458, 2.61, 19.07], [1.377, 5.97, 22.75], [4.349, 1.233, 17.895], [1.377, 2.477, 22.743], [2.113, 7.236, 12.35], [3.163, 9.671, 19.005], [4.992, 3.206, 13.722], [2.813, 5.975, 21.219], [8.063, 9.475, 21.228], [4.18, 2.476, 22.688], [8.814, 4.283, 18.558], [6.621, 2.475, 22.748], [3.897, 6.192, 16.89], [6.093, 3.898, 17.67], [8.065, 2.475, 21.226], [10.246, 7.787, 18.59], [2.812, 2.477, 21.214], [5.264, 8.458, 18.19], [8.168, 9.464, 19.155], [9.475, 7.722, 20.746], [10.488, 3.1, 18.176], [1.596, 4.424, 18.47], [5.9, 2.086, 16.718], [4.222, 7.724, 20.736], [1.362, 1.518, 16.404], [2.302, 1.415, 13.09], [7.015, 8.614, 16.654], [10.059, 3.773, 14.302], [6.747, 1.253, 11.015], [7.896, 9.368, 14.884], [8.097, 2.437, 19.152], [0.084, 9.872, 15.819], [6.458, 5.619, 13.706], [5.393, 5.772, 18.498], [8.685, 2.255, 12.452]]}, "structure_after_r2SCAN": {"cell_angstrom": [10.5, 10.5, 28.0], "elements": "O O O O Si Si O Si Si Si Si O O Si O O O O Si O O O Si O O O Si Si O Si Si Si Si O O O O Si O O O Si O Si O O O O Si O O O O O O Si Si O Si O O O O O Si O O O O Si O O Hf O O O O O O O O O O O O O O Hf O Hf O Hf O O Hf O O O O O Hf Hf O Hf O O O O O Hf O Hf Hf Hf O Hf O Hf O Hf O O O O O O Hf Hf Hf O Hf O O O Hf Hf Hf O O O O Hf Hf O O Yb Yb O O O O Ce O Ce O", "tags": "11100110101111110100100100100100010101110111101110000011010011101010010111211112112221122211221212112121222222211222121212121112221211212112111211111111111", "positions_angstrom": [[10.219, 4.622, 9.395], [6.184, 3.465, 12.004], [6.301, 2.727, 14.855], [1.158, 9.436, 7.326], [10.282, 9.322, 8.132], [5.316, 6.266, 9.933], [4.63, 8.723, 15.612], [3.871, 9.848, 6.64], [9.532, 0.931, 12.738], [7.702, 5.45, 6.591], [3.81, 0.21, 9.532], [3.914, 6.556, 10.731], [0.165, 10.096, 9.56], [1.29, 7.269, 13.786], [2.447, 9.712, 16.284], [8.939, 0.878, 16.469], [6.388, 6.367, 6.392], [0.358, 1.053, 11.71], [8.786, 3.986, 8.984], [4.925, 8.612, 6.47], [1.08, 2.489, 9.63], [4.45, 1.598, 8.961], [5.206, 7.167, 7.153], [6.121, 9.972, 12.92], [5.641, 7.363, 8.718], [8.546, 9.056, 5.552], [2.838, 5.91, 11.769], [4.771, 2.083, 7.448], [7.656, 3.997, 5.857], [1.232, 4.168, 9.739], [1.164, 9.407, 5.714], [3.706, 4.853, 8.048], [9.131, 0.048, 5.955], [4.93, 4.879, 9.134], [3.899, 6.18, 7.112], [8.033, 3.372, 10.218], [9.299, 10.493, 7.584], [7.343, 2.572, 11.414], [2.866, 9.931, 13.734], [4.418, 1.51, 12.437], [9.624, 7.906, 7.671], [7.222, 6.114, 12.457], [8.51, 5.772, 14.989], [7.519, 9.21, 13.289], [4.757, 10.024, 10.633], [0.422, 7.996, 5.306], [2.464, 0.519, 10.419], [6.54, 6.105, 10.962], [5.48, 0.428, 11.789], [3.931, 3.467, 7.216], [6.352, 2.299, 7.316], [4.395, 0.877, 6.405], [0.125, 0.099, 5.248], [2.744, 9.601, 5.455], [0.505, 5.831, 13.896], [0.913, 0.924, 10.168], [9.46, 7.758, 6.036], [8.712, 5.398, 12.457], [7.792, 2.586, 6.662], [8.871, 6.288, 5.815], [1.831, 4.716, 11.154], [8.758, 10.023, 12.568], [-0.174, 1.017, 14.15], [8.246, 1.367, 5.673], [3.665, 9.934, 15.118], [8.867, 2.793, 7.873], [6.45, 0.2, 17.451], [2.251, 5.004, 8.747], [7.91, 5.144, 8.197], [9.512, 5.152, 13.892], [3.472, 9.816, 8.228], [7.435, 7.698, 12.757], [10.103, 2.561, 15.911], [2.568, 5.476, 19.04], [1.018, 9.171, 22.605], [4.381, 0.887, 15.26], [2.372, 7.049, 14.997], [1.431, 4.083, 16.385], [3.576, 5.22, 13.029], [6.261, 5.673, 22.608], [1.111, 7.676, 17.58], [0.028, 10.123, 18.238], [1.333, 7.42, 20.788], [9.076, 9.176, 22.555], [9.072, 5.68, 22.562], [2.82, 3.067, 13.999], [7.455, 5.596, 19.012], [5.113, 0.423, 22.176], [3.863, 3.93, 20.595], [7.705, 5.676, 21.086], [4.63, 4.41, 15.269], [3.061, 7.912, 17.094], [3.863, 0.423, 20.59], [6.588, 3.925, 20.792], [6.815, 4.755, 15.496], [6.588, 0.424, 20.792], [10.126, 5.436, 18.474], [3.819, 5.683, 22.553], [8.948, 8.154, 16.976], [0.295, 8.493, 14.06], [5.117, 3.924, 22.18], [2.778, 4.965, 15.111], [6.587, 7.425, 20.794], [4.904, 10.104, 18.863], [1.336, 0.423, 20.788], [9.115, 0.424, 20.602], [9.075, 2.174, 22.557], [6.262, 9.175, 22.608], [1.333, 3.927, 20.782], [2.451, 9.172, 21.072], [3.82, 9.176, 22.545], [8.629, 0.398, 18.428], [1.878, 0.568, 17.962], [-0.13, 0.422, 22.183], [9.114, 3.927, 20.603], [5.112, 7.424, 22.18], [8.313, 3.663, 16.501], [-0.129, 3.923, 22.184], [6.323, 6.286, 16.685], [-0.132, 7.422, 22.186], [2.123, 2.306, 18.956], [1.017, 5.669, 22.606], [4.07, 1.01, 17.827], [1.018, 2.176, 22.599], [1.96, 7.179, 12.303], [2.861, 9.39, 18.864], [4.849, 3.432, 13.469], [2.453, 5.674, 21.075], [7.703, 9.175, 21.084], [3.82, 2.175, 22.544], [8.52, 3.973, 18.435], [6.262, 2.174, 22.604], [3.604, 5.988, 16.875], [5.772, 3.649, 17.506], [7.705, 2.174, 21.082], [9.944, 7.438, 18.494], [2.452, 2.176, 21.07], [4.973, 8.245, 18.099], [7.749, 9.214, 19.028], [9.115, 7.421, 20.602], [10.181, 2.832, 18.038], [1.292, 4.118, 18.365], [5.579, 1.804, 16.535], [3.862, 7.423, 20.592], [1.11, 1.278, 16.307], [2.314, 1.281, 13.07], [6.702, 8.415, 16.588], [9.894, 3.63, 14.253], [6.679, 1.16, 10.971], [7.771, 9.25, 14.881], [7.776, 2.144, 19.016], [-0.322, 9.647, 15.719], [6.298, 5.389, 13.601], [5.104, 5.51, 18.374], [8.554, 2.154, 12.42]]}, "run_times": ["melt and quench of 2 cells with the learned potential PET-MAD, 64 runs (155 atoms): 1,972 to 4,486 s each on 4 vCPUs (AMD EPYC, Intel Xeon).", "r²SCAN relaxation in VASP, 128 runs (155 atoms): 1,279 to 12,850 s each on 16 vCPUs (AMD EPYC, Intel Xeon).", "HSE06 single point in VASP, 4 runs (155 atoms): 1,274 to 2,523 s each on 16 vCPUs (AMD EPYC, Intel Xeon)."]}